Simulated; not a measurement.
{"film": "amorphous InGaZnO₄", "defect": "one added H", "method": "Plane-wave PAW DFT in VASP 6.6.1, with the potentials In_d, Ga_d_GW, Zn, O and H, at 450 eV, in a periodic amorphous cell of about 72 metal atoms, made self-consistent at the one k-point (¼, ¼, ¼). Each run begins with a rough one in PBEsol, which in a charged cell gives a BRMIX warning, as it starts from neutral atoms. Every run is a single point at a structure that r²SCAN relaxed in our DFT code, in a cell that a learned potential had quenched. A defect's structure is a minimum from a search about one site. It needn't be the lowest there, nor its charge the stable one. The cell has one defect for about 100 O, and a uniform background cancels any charge. Its O are matched to the perfect film's by the least movement, which also names any vacant site, and a distance from the defect is from the nearest of that site and its H. r²SCAN and LAK are meta-GGAs, and HSE06 is a screened hybrid. A shift is a core electron's binding energy, as XPS sees it, less its element's mean in the perfect cell. An initial-state shift has no hole, and is that of the depth of r²SCAN's 1s level, for the metals too. A shift with the hole comes from the cost in total energy of taking an electron from one atom's O 1s, In 3d, Ga 2p or Zn 2p shell and out of the cell, while the valence electrons relax, without spin, and the atoms and the other core electrons are held. That cost less the 1s level's depth is set against its mean over eight O, or two atoms of that metal, drawn at random from the perfect cell, and the difference is added to the initial-state shift. A defect's cell is aligned with the perfect one on the levels of the half of the atoms that lie furthest from the defect. The atoms described are any hydroxyl's O, the nearest metal to any H on metal and, where electrons are trapped, the nearby metal or pair of metals whose spheres gain most s electrons in r²SCAN. Beside an H, those must also match the metals that hold the electrons in our DFT code. If that leaves no O or no metal, the most changed one is added, which is that within 4 Å whose 1s level the defect moves most, up or down. In, Ga and Zn count as bonded to O within 2.65, 2.35 and 2.5 Å, and to H within 2.45, 2.2 and 2.25, and H to O within 1.3.", "film's_making": "The film is modelled by 8 cubic, periodic and stoichiometric cells of 168 atoms, with no surface and no hydrogen of their own. A learned potential cooled each from a melt, at 10 K/ps from 1,900 to 700 K, at no pressure. r²SCAN relaxed the cells to zero pressure, though a cube keeps a shear stress of about 1 GPa, and aged them: it put a vacancy (neutral, and +2) or a proton at each O, or a hydride beside each metal atom, relaxed, undid that and relaxed again, and kept any form that was over 0.04 eV lower with no O–O or metal–metal bond. A wider search can still find lower ones. A sputtered or ALD film isn't made so, and its structure may differ.", "known_errors": "An initial-state shift can have the wrong sign beside a defect: in our first 450 or so defects, r²SCAN's hole added 0.4 to 1.0 eV at a hydroxyl, and took 0.3 to 1.0 eV from a metal with trapped electrons, 0.2 ± 0.1 from a hydride's metal and 0.1 ± 0.2 from an O beside a vacancy. Beside a charged defect that was alone, with no free carriers, the shifts would be roughly 0.2 eV higher for each positive charge and lower for each negative one, which can be 100% of them, and that isn't added. The few drawn atoms leave the zero of the shifts with a hole unsure by about 0.04 eV, or 8% of a shift of 0.5 eV. In five defects' cells, a cutoff of 600 eV or four k-points moved r²SCAN's shifts by at most 0.01 eV, or 2% of their mean size. Between gases, such shifts were within about 5% of those of PySCF with all electrons, though each metal had only two or three gases. No larger cell was tried, and no second code has repeated a film.", "lab_check": "Against hydroxyls' measured O 1s shifts in eight crystalline hydroxides and oxyhydroxides, r²SCAN's were 14% (0.16 eV) off on average, mostly too small, which passes our bar of 25%. LAK's and HSE06's were 12% off. In amorphous InGaZnO₄, ZnGa₂O₄ and ZnAl₂O₄, seven separations of O 1s from a metal's line, less the same in that metal's own oxide, were 92% (0.23 eV) off in r²SCAN, which misses that bar, though the sources themselves scatter by 0.1 to 0.3 eV. The shifts of metal–metal bonds in GaSe and InSe had the right sign and were 33% too small, but are too few for a test. No shift at a vacancy or a hydride was checked.", "series": "XPS shifts: added H atoms in amorphous InGaZnO₄", "cell": {"name": "cell 7, site 126", "atoms_with_no_defect": "In24 Ga24 Zn24 O96", "side_Å": 12.85, "film's_density_g/cm³": 5.84}, "charge": "+1", "hydrogen_is": "a hydroxyl", "atoms_within_4_Å_of_the_defect_or_described_below,_by_their_numbers_in_this_cell,_xyz_in_Å": "H 168: 0.00 0.00 0.00; O 115: -0.59 0.02 -0.79; O 122: 0.55 -0.52 1.63; In 14: -2.23 0.97 0.21; Zn 50: 0.25 0.60 -2.44; O 126: -0.80 1.93 1.46; Zn 59: -0.67 -2.00 -1.53; In 13: 2.17 -1.35 0.54; Ga 33: -0.92 -1.67 1.86; O 106: 1.94 1.90 -0.23; O 147: -0.99 -2.66 0.29; O 72: 1.36 -2.24 -1.16; Ga 40: 0.50 1.15 2.72; O 131: -2.33 -0.47 1.96; In 17: 0.59 3.39 0.51; O 97: -0.22 -1.06 -3.43; O 141: 2.05 0.92 -2.94; O 76: 3.74 -0.39 -0.30; O 94: 1.71 2.54 2.24; O 100: -1.13 1.75 -3.19; O 118: -2.37 2.91 -0.73; O 83: -3.80 0.22 -0.93; Ga 47: 2.76 2.20 -1.80", "atoms": [{"line": "O 1s of atom 115", "is": "a hydroxyl's O", "neighbours_(and_how_many_O_each_metal_has)": "Zn at 1.94 Å (4 O), In at 2.14 Å (6 O), Zn at 2.14 Å (5 O); H at 0.986 Å", "from_the_defect_Å": 0.99, "in_the_perfect_film": "Zn at 1.87 Å (4 O), Zn at 1.97 Å (5 O), In at 2.04 Å (6 O)", "moved_from_there_Å": 0.15, "initial-state_shift_in_r²SCAN_eV": 1.05, "of_which_the_change_from_the_perfect_film_eV": 1.77, "shift_with_the_hole_eV": {"r²SCAN": 1.64, "LAK": 1.77, "HSE06": 1.65}}, {"line": "Zn 2p of atom 50", "is": "the most changed metal within 4 Å", "neighbours": "O at 1.89, 1.94, 1.95 and 1.99 Å; nearest metal Zn at 2.90 Å", "from_the_defect_Å": 2.52, "in_the_perfect_film": "O at 1.87, 1.91, 1.98 and 2.04 Å; nearest metal Zn at 2.83 Å", "moved_from_there_Å": 0.11, "initial-state_shift_in_r²SCAN_eV": 0.25, "of_which_the_change_from_the_perfect_film_eV": 0.45, "shift_with_the_hole_eV": {"r²SCAN": 0.28, "LAK": 0.28, "HSE06": 0.31}}], "other_atoms_within_4_Å": {"columns": "the atom (and its neighbours), its distance from the defect in Å, its initial-state shift in r²SCAN, and the change in that from the perfect film, in eV", "rows": ["O 122 (InGa2) 1.79 0.41 0.40", "In 14 (6 O) 2.44 -0.07 0.23", "O 126 (In3Ga) 2.55 -0.36 0.05", "Zn 59 (5 O) 2.60 0.04 0.35", "In 13 (4 O) 2.61 -0.05 0.10", "Ga 33 (4 O) 2.66 0.26 0.18", "O 106 (In2Ga) 2.73 -0.21 0.14", "O 147 (Ga2Zn) 2.85 -0.15 0.08", "O 72 (InGaZn) 2.87 -0.33 0.20", "Ga 40 (5 O) 2.99 -0.18 0.13", "O 131 (In2GaZn) 3.08 0.38 0.09", "In 17 (6 O) 3.48 0.15 0.05", "O 97 (InGaZn2) 3.60 0.51 0.15", "O 141 (Ga2Zn) 3.70 0.60 0.14", "O 76 (In3) 3.77 -0.42 0.10", "O 94 (InGa2) 3.80 -0.16 0.07", "O 100 (GaZn2) 3.81 0.20 0.19", "O 118 (InGa2) 3.82 0.12 0.09", "O 83 (In2GaZn) 3.92 0.34 0.11", "Ga 47 (4 O) 3.96 -0.08 0.06"]}, "initial-state_shifts_in_r²SCAN_of_the_cell's_95_O_other_than_a_hydroxyl's": {"mean_change_from_the_perfect_film_of_the_13_within_4_Å_eV": 0.14, "greatest_eV": {"here": 0.8, "at_the_same_sites_in_the_perfect_film": 0.81}, "number_over_+0.8_eV": {"here": 0, "at_the_same_sites_in_the_perfect_film": 1}}, "rough_addition_to_the_shifts_beside_the_defect_if_it_were_alone,_with_no_background_or_free_carriers,_as_a_point_charge_in_the_film's_calculated_static_permittivity_eV": 0.2, "mean_seconds_for_one_hole_on_16_vCPUs,_with_the_last_two_starting_from_r²SCAN's_orbitals": {"the start in PBEsol": 230, "r²SCAN": 424, "LAK": 612, "HSE06": 3150}, "run_times": ["r²SCAN ground state, with core levels and field gradients, in VASP, 2 runs (168 to 169 atoms): 541 to 639 s each on 16 vCPUs (AMD EPYC).", "single points with a core hole in r²SCAN, then LAK, then HSE06, in VASP, 2 runs (169 atoms): 4,189 to 4,648 s each on 16 vCPUs (AMD EPYC).", "LAK ground state, with core levels and field gradients, in VASP (169 atoms): 873 s on 16 vCPUs (AMD EPYC).", "HSE06 ground state, with core levels and field gradients, in VASP (169 atoms): 3,261 s on 16 vCPUs (AMD EPYC)."]}